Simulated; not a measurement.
{"material": "amorphous Hf₇₂Ti₂₈ oxide", "nominal_atomic_percent": {"Hf": 24.0, "O": 66.67, "Ti": 9.33}, "how_its_cells_were_made": "The learned potential PET-MAD-S 1.6 cooled 6 melts of about 100 atoms (starting temperature 4200 to 4500 K) at 93 to 99 K/ps, with its pressure corrected to DFT's, to 45% of their starting temperature, and then to 300 K in a few ps. VASP, in r²SCAN+rVV10 without spin, then relaxed each glass's atoms and volume at 0 K. Springs kept the hot anions from pairing. So fast a quench leaves more disorder than a real glass has, and the composition may really crystallise or unmix.", "cell": "Number 3 of 6. One cell's values scatter about the glass's.", "atoms_in_the_cell": {"Hf": 24, "O": 66, "Ti": 9}, "structure": {"method": "A learned potential's quench, last relaxed in r²SCAN+rVV10 by our DFT code.", "cubic_cell_side_angstrom": 10.632, "positions_angstrom": {"Hf": [[4.59, 4.24, 9.0], [4.46, 9.97, 8.47], [0.62, 9.57, 3.35], [6.38, 9.47, 5.83], [9.48, 8.8, 7.11], [7.32, 2.6, 9.81], [4.28, 1.64, 0.36], [6.93, 3.95, 4.06], [1.06, 6.9, 5.25], [4.77, 7.44, 10.57], [9.53, 5.19, 9.8], [5.3, 2.28, 6.42], [9.18, 6.27, 2.81], [3.69, 6.97, 7.04], [1.45, 0.26, 6.25], [2.34, 6.64, 2.08], [9.42, 4.71, 6.36], [1.56, 3.36, 0.73], [1.74, 6.75, 9.44], [10.08, 8.38, 0.16], [8.65, 1.27, 4.97], [1.95, 4.05, 6.92], [7.42, 10.16, 10.03], [10.17, 1.92, 8.26]], "O": [[8.32, 0.99, 8.95], [5.65, 5.74, 9.93], [9.82, 6.84, 6.04], [9.21, 2.66, 6.63], [7.05, 2.44, 5.52], [3.89, 8.32, 1.63], [7.67, 2.22, 3.2], [6.05, 6.84, 1.46], [8.33, 5.48, 8.08], [0.53, 5.9, 3.25], [6.19, 3.19, 8.21], [2.46, 3.13, 4.2], [1.22, 7.52, 0.68], [4.3, 1.31, 4.93], [7.5, 7.97, 6.78], [5.24, 5.73, 7.43], [2.89, 10.36, 7.32], [9.9, 8.2, 2.58], [2.86, 5.35, 8.32], [7.39, 5.3, 5.67], [0.7, 10.1, 1.43], [3.21, 3.09, 10.06], [5.6, 0.82, 9.59], [1.87, 7.98, 3.66], [8.36, 10.2, 6.17], [7.05, 10.57, 4.12], [0.86, 4.96, 10.38], [7.68, 7.65, 3.54], [3.76, 3.18, 7.34], [9.27, 3.18, 9.55], [0.67, 4.7, 5.48], [6.36, 9.56, 2.04], [7.24, 1.2, 0.79], [3.47, 7.96, 8.98], [10.38, 7.01, 9.13], [0.05, 3.35, 2.03], [7.58, 5.1, 2.49], [9.26, 6.47, 0.8], [9.43, 10.44, 3.61], [2.54, 1.68, 1.58], [2.92, 5.74, 5.53], [0.8, 1.74, 10.01], [1.95, 0.29, 4.17], [9.18, 4.39, 4.25], [8.78, 8.97, 9.06], [7.75, 4.46, 0.08], [0.81, 9.42, 9.58], [5.35, 4.14, 2.62], [4.11, 6.39, 3.29], [5.54, 3.32, 0.14], [2.58, 4.57, 2.18], [5.67, 0.32, 7.02], [5.18, 8.66, 4.44], [1.3, 2.13, 7.02], [3.24, 6.15, 0.22], [5.9, 8.87, 9.61], [0.41, 9.09, 5.5], [4.84, 1.35, 2.35], [5.07, 3.98, 5.05], [8.56, 9.5, 0.94], [10.49, 0.02, 7.45], [10.5, 2.02, 4.48], [4.93, 8.51, 6.98], [0.19, 4.39, 7.92], [1.69, 7.34, 7.16], [3.31, 0.0, 10.16]], "Ti": [[3.17, 1.54, 3.57], [5.3, 8.03, 2.79], [1.48, 0.1, 10.55], [6.3, 4.98, 1.07], [6.58, 0.88, 2.5], [3.88, 4.64, 3.75], [6.97, 6.23, 7.14], [0.32, 3.6, 3.78], [8.19, 9.22, 2.83]]}}, "density": {"method": "The volume that VASP's r²SCAN+rVV10 gave after the learned potential's quench.", "known_error": "It was 4% from the measured density (root mean square) in 45 oxide glasses and dense films.", "g_per_cm3": 7.97}, "thermal_conductivity": {"method": "Calculated by the harmonic theory of Allen and Feldman, in r²SCAN+rVV10 without spin, by our plane-wave PAW DFT code. That relaxed the cell's atoms again at its volume, to 0.003 eV/Å, and found its force constants by perturbation theory, at 500 eV and Γ. They were interpolated to 4×4×4 wavevectors, with the long-ranged forces of the Born charges. A mode's diffusivity sums its couplings to the others by the heat flux, and we gave that sum's delta function a Gaussian's standard deviation of 1.2 meV, which is four spacings of the lower half of the modes. The modes have Bose–Einstein statistics, and the structure is frozen at every temperature. Anharmonicity, the long free paths of sound waves, any electrons' heat and a film's interfaces are left out.", "known_error": "It usually reads low, and it failed its check on films. For about 55 bulk oxide glasses at room temperature, it gave a median 0.8 of the measured value, and 0.65 to 1.1 for eight in ten. About a quarter of those were measured as diffusivities, which we multiplied by our own heat capacities. For 19 oxide and nitride films the median was 0.8 too, but that range was 0.5 to 1.6, and it predicted the changes between one laboratory's films no better than assuming none. In–Zn and In–Ga–Zn oxides read 0.45 to 0.75, and no oxide of Hf or Zr could be checked. Other temperatures are nearly unchecked, and the cold values can be much lower still, as Si₃N₄'s was at 100 K.", "at_300_k_w_per_m_k": 0.882, "along_x_y_and_z_at_300_k_w_per_m_k": [0.914, 0.843, 0.89], "by_temperature_w_per_m_k": {"100 K": 0.414, "150 K": 0.582, "200 K": 0.714, "250 K": 0.811, "300 K": 0.882, "400 K": 0.973, "500 K": 1.02, "600 K": 1.05}}, "dielectric_response": {"method": "Perturbation theory in r²SCAN+rVV10 by our DFT code, on a shifted 2×2×2 mesh, with the ions' part from the harmonic modes at Γ. One soft mode can dominate that part in a cell.", "known_error": "These weren't themselves checked against measurements. In 356 oxide cells both constants were a median 2% above those of a method in VASP, whose static constant erred by about 25% against measured oxides. That one was 1.6 to 1.8 times too high for five of nine films with much La or Zr, and only 0.4 to 0.6 of the four highest measured constants, those of Nb₂O₅, SrTa₂O₆, LaLuO₃ and a bismuth borate.", "electronic_dielectric_constant": 4.59, "static_dielectric_constant": 19.8, "mean_born_charges_e": {"Hf": 5.12, "O": -2.48, "Ti": 4.57}}, "run_times": ["r²SCAN+rVV10 relaxation, perturbation theory with a field and Allen–Feldman sums in our DFT code (99 atoms): 1,155 s on 16 vCPUs (AMD EPYC)."]}